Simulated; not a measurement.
{"material": "amorphous Al₆₉Si₃₁ oxide", "family": "silicate glasses and oxynitrides", "design": {"base": "Al", "second": "Si", "second_percent": 31, "third": null, "third_percent": 0, "fourth": null, "fourth_percent": 0, "nitrogen": 0}, "nominal_atomic_percent": {"Al": 25.99, "O": 62.34, "Si": 11.68}, "method": "The learned potential PET-MAD-S 1.6 cooled 6 melts of about 100 atoms (starting temperature 3700 to 4400 K) at 81 to 96 K/ps, with its pressure corrected to DFT's, to 45% of their starting temperature, and then to 300 K in a few ps. r²SCAN+rVV10 then relaxed each glass's atoms and volume at 0 K. Springs kept the hot anions from pairing. So fast a quench leaves more disorder than a real glass has, and the composition may really crystallise or unmix. VASP then calculated the cells in r²SCAN+rVV10 at one k-point, without spin. A learned potential proposes how the ions follow a strain or a field, and directions in which it slides are pinned. That can leave one cell's modulus a fifth too high. The moduli are Voigt's averages, an upper bound. Neighbours are counted within 1.32 times the cation's usual distance to its three nearest anions, and their means are over the cations. The mean bond length averages each kind of bond's median. The formation energy is from the elements' crystals and molecules, with no correction. The electrons' responses are plain r²SCAN's. The spectrum is of independent electrons on a finer mesh, with the empty bands raised by HSE06's shift. Tauc's line is fitted where α is 30,000 to 200,000 per cm, and no gap is given where it ends well below the cells' lowest transitions. The index is at 633 nm, from ε∞ in a finite field, with that spectrum's dispersion.", "check_against_measurements": {"summary": "Against measurements on dense films and bulk glasses of oxides and oxynitrides, this method's mean error, and its root-mean-square error in a change, were: density 1% low and 5% (45 cases); Young's modulus 18% low and 21% (29 cases); index 1% high and 3% (34 cases); dielectric constant κ 3% low and 37% (76 cases); Tauc gap 13% low and 23% (31 cases, and 1 with no value). Over amorphous materials of all sorts, they were 1% high and 2% for 50 bond lengths, and 1% high and 13% for 53 coordination numbers. No formation energy or thermal conductivity was compared.", "properties": {"density": {"bar": "met", "least_change_taken_as_resolved": "12%"}, "Young's modulus": {"bar": "missed, with an error in a change of 21% (23% among films), against a bar of 11% and 64% for predicting no change", "least_change_taken_as_resolved": "26%"}, "refractive index": {"bar": "missed, with an error in a change of 4.1% among films, against a bar of 3.5% and 19% for predicting no change", "least_change_taken_as_resolved": "7%"}, "dielectric constant κ": {"bar": "missed, with an error in a change of 37% (45% among films), against a bar of 15% and 90% for predicting no change", "least_change_taken_as_resolved": "45%"}, "Tauc gap": {"bar": "missed, with an error in a change of 23%, against a bar of 9% and 39% for predicting no change", "least_change_taken_as_resolved": "26%"}, "mean bond length": {"bar": "missed, with an error in a change of 2.7% among films, against a bar of 2% and 22% for predicting no change", "least_change_taken_as_resolved": "4%"}, "mean coordination number": {"bar": "missed, with an error in a change of 13% (15% among films), against a bar of 10% and 69% for predicting no change", "least_change_taken_as_resolved": "17%"}}}, "density_g_per_cm3": {"mean": 2.896, "standard_error": 0.024, "cells": 6}, "youngs_modulus_gpa": {"mean": 115.488, "standard_error": 7.392, "cells": 5}, "refractive_index": {"mean": 1.622, "standard_error": 0.006, "cells": 4}, "static_dielectric_constant": {"mean": 7.796, "standard_error": 0.414, "cells": 4}, "tauc_gap_ev": {"mean": 5.999, "standard_error": 0.02, "cells": 4}, "mean_coordination": {"mean": 4.385, "standard_error": 0.035, "cells": 6}, "mean_bond_length_angstrom": {"mean": 1.756, "standard_error": 0.003, "cells": 6}, "formation_energy_ev_per_atom": {"mean": -3.1, "standard_error": 0.006, "cells": 6}, "neighbours": {"Al": {"O": {"number": 4.532, "median_distance_angstrom": 1.807}}, "O": {"Al": {"number": 1.89, "median_distance_angstrom": 1.807}, "Si": {"number": 0.759, "median_distance_angstrom": 1.628}}, "Si": {"O": {"number": 4.057, "median_distance_angstrom": 1.628}}}, "spectrum": {"note": "Near and below the gap it includes the defect states that so fast a quench leaves.", "photon_energy_ev": [5.0, 5.5, 6.0, 6.5, 7.0, 7.5, 8.0, 8.5, 9.0], "epsilon_2": [0.0, 0.005, 0.018, 0.081, 0.173, 0.302, 0.52, 0.715, 0.909]}, "notes_on_the_results": {"remarks": ["Cell 3 gave no elastic constants. They came out unstable, which this method's noise can cause.", "HSE06's highest filled and lowest empty levels at Γ, which may be a defect's, lie 5.27, 5.59, 5.60, 5.87 eV apart in the cells. It puts the six levels on each side of the gap 1.16 eV further apart, on average, than r²SCAN does.", "Tauc's line is fitted to the cells' mean r²SCAN spectrum of independent electrons, raised by that much, where α is 30,000 to 200,000 cm⁻¹. α first reaches 10,000 cm⁻¹ at 6.40 eV and 100,000 cm⁻¹ at 7.95 eV.", "The cells' own indices are 1.627, 1.606, 1.623, 1.633, and those cells' mean density is 2.921 g/cm³."]}, "run_times": ["melt and quench on the learned potential PET-MAD-S 1.6, 6 runs (98 to 101 atoms): 2,888 to 3,543 s each on 4 vCPUs (Intel Xeon).", "r²SCAN+rVV10 relaxation in VASP, 6 runs (98 to 101 atoms): 196 to 472 s each on 16 vCPUs (AMD EPYC, Intel Xeon).", "r²SCAN response to a field in VASP, 4 runs (98 to 101 atoms): 432 to 685 s each on 16 vCPUs (AMD EPYC, Intel Xeon).", "r²SCAN+rVV10 force constants in VASP, 4 runs (98 to 101 atoms): 333 to 536 s each on 16 vCPUs (AMD EPYC, Intel Xeon).", "r²SCAN+rVV10 elastic constants in VASP, 5 runs (98 to 101 atoms): 475 to 720 s each on 16 vCPUs (AMD EPYC, Intel Xeon).", "HSE06 levels in VASP, 4 runs (98 to 101 atoms): 95 to 150 s each on 16 vCPUs (AMD EPYC, Intel Xeon).", "r²SCAN optical spectrum in VASP, 4 runs (98 to 101 atoms): 277 to 398 s each on 16 vCPUs (Intel Xeon).", "r²SCAN response to a field in VASP (again, by damped steps, as the Born charges had missed their sum rule) (101 atoms): 939 s on 16 vCPUs (Intel Xeon).", "r²SCAN+rVV10 elastic constants in VASP, with no result: 821 s on 16 vCPUs (AMD EPYC)."]}